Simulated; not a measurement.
{"formula": "Dy2(SO3)2(SO4)·2H2O", "space_group": "C2/c", "property": "refractive index and optical absorption", "method": {"name": "r²SCAN by independent particles, moved to HSE06's gap, without excitons, local fields, phonons or spin–orbit coupling", "program": "our DFT code", "known_error": "We have no test with 4f electrons held in the core, and in our tests on 54 other crystals with direct gaps over 1.2 eV, it missed the refractive index measured below the gap by 3% on average."}, "notes": ["The 4f electrons of Dy are held in the core, so every transition from or to them is missing, and the real crystal can absorb light below these onsets.", "The onsets share the error of HSE06's gap. In our tests on 19 crystals other than halides to which it gave over 6 eV, HSE06 missed the measured gap, mostly an edge of absorption, by 0.65 eV on average, and was usually too narrow.", "Coordinates of k are in the reciprocal axes of the conventional cell.", "The remaining notes are on the crystal's structure and ground state.", "Dy is calculated as trivalent, with its 4f electrons held in the core, so their moment and levels are left out. Its PAW file is pslibrary's, regenerated with an added f projector that was set by agreement with VASP.", "The gap in r²SCAN is usually too narrow, but the 4f levels that are left out, above all Pr's and Tb's, can really lie inside a wide gap, and make the real one narrower still."], "values": {"refractive_index_at_long_wavelengths": 1.68, "electronic_permittivity": 2.81, "refractive_index_at_589_nm": 1.69, "refractive_index_at_589_nm_by_polarisation": {"at 24° from a": 1.64, "along b": 1.71, "at 12° from c": 1.73}, "birefringence_at_long_wavelengths": 0.079, "birefringence_at_589_nm": 0.084, "abbe_number": 61, "onset_of_direct_absorption_at_1_per_μm_eV": 6.88, "onset_above_band_gap_eV": 0.07, "onset_of_direct_absorption_at_10_per_μm_eV": 7.01, "direct_absorption_at_589_nm_per_μm": 0, "efficiency_of_an_ideal_solar_cell_0.5_μm_thick_by_direct_absorption_percent": 0.0}, "structure": {"cell": {"a": 11.633, "b": 6.763, "c": 12.727, "beta": 102.31}, "sites": [["Dy", "8f", 0.1998, 0.0121, 0.1746], ["H", "8f", 0.0079, 0.3054, 0.3596], ["H", "8f", 0.0499, 0.1032, 0.4113], ["S", "4e", 0, 0.6669, 0.25], ["S", "8f", 0.2205, 0.4775, 0.576], ["O", "8f", 0.0204, 0.1781, 0.1214], ["O", "8f", 0.0432, 0.2086, 0.6718], ["O", "8f", 0.0953, 0.4655, 0.807], ["O", "8f", 0.1881, 0.0034, 0.4932], ["O", "8f", 0.2282, 0.1877, 0.3419], ["O", "8f", 0.2441, 0.3471, 0.1556]], "relaxed_in": "r²SCAN", "starting_structure": "a measured one from the Crystallography Open Database"}, "ground_state": {"method": "r²SCAN", "program": "our DFT code", "energy_above_hull_meV_per_atom": 29, "magnetic_order_without_4f_moments": "none"}, "notes_on_the_results": {"notes": ["Every transition is moved up by 1.14 eV, which makes the least direct gap 6.88 eV, as in HSE06. The band gap in HSE06 is 6.81 eV, and without phonons nothing is absorbed between the two.", "The transition across r²SCAN's least direct gap, at a point near k = (0.12, 0.45, 0.04), is weak: its Kane energy 2|p|²/m is 0.46 eV, as a mean over polarisations. That is summed over the 2 transitions within about 0.03 eV of the lowest. The first transition at that point whose mean Kane energy is 1 eV or more lies 0.60 eV higher.", "Some polarisation reaches 1 per μm at 6.88 eV, and at 7.27 eV all of them do, a spread of 0.39 eV. The first polarisation lies along b and the last at 37° from a, 90° apart.", "Up to 14 eV, the mean ε₂, smoothed by 0.1 eV, has peaks of 2.4 at 8.2 eV and 3.5 at 10.4 eV."]}, "run_times": {"this_property": ["Our DFT code, HSE06 single point with band energies (42 atoms, 15 k-points, bands at 7 k-points): 6.2 min on 16 vCPUs (AMD EPYC).", "Our DFT code, r²SCAN single point with independent-particle optics (42 atoms, 42 k-points, 255 bands, k·p interpolation between the k-points): 47 s on 16 vCPUs (AMD EPYC).", "Our DFT code, r²SCAN single point with independent-particle optics (42 atoms, 42 k-points, 1 k-point for the optics, 99 empty bands): 25 s on 16 vCPUs (AMD EPYC).", "Together these used 2.0 vCPU-hours."]}}